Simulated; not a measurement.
{"material": "amorphous Zr₆₄Si₃₆ oxide", "family": "amorphous high-κ oxides", "design": {"base": "Zr", "second": "Si", "second_percent": 36, "third": null, "third_percent": 0, "fourth": null, "fourth_percent": 0, "nitrogen": 0}, "nominal_atomic_percent": {"O": 66.67, "Si": 12.0, "Zr": 21.33}, "method": "One cell of this glass, which learned potentials quenched from the melt and DFT then relaxed. One cell's values scatter about the glass's. Springs kept the hot anions from pairing. So fast a quench leaves more disorder than a real glass has, and the composition may really crystallise or unmix. VASP then calculated the cells in r²SCAN+rVV10 at one k-point, without spin. A cell counts as relaxed if no force is over 0.15 eV/Å. A learned potential proposes how the ions follow a strain or a field, and directions in which it slides are pinned. That can leave one cell's modulus a fifth too high. The moduli are Voigt's averages, an upper bound. Neighbours are counted within 1.32 times the cation's usual distance to its three nearest anions, and their means are over the cations. The mean bond length averages each kind of bond's median. The formation energy is from the elements' crystals and molecules, whose runs had their own cutoff and k-meshes, with no correction. The electrons' responses are plain r²SCAN's. The spectrum is of independent electrons on a finer mesh, with the empty bands raised by HSE06's shift. Tauc's line is fitted where α is 30,000 to 200,000 per cm, and no gap is given where it ends well below the cells' lowest transitions. The index is at 633 nm, from ε∞ in a finite field, with that spectrum's dispersion.", "check_against_measurements": {"summary": "Against measurements on dense films and bulk glasses of oxides and oxynitrides, this method's mean error, and its root-mean-square error in a change, were: density 1% low and 5% (45 cases); Young's modulus 18% low and 21% (29 cases); index 1% high and 3% (34 cases); dielectric constant κ 3% low and 37% (76 cases); Tauc gap 13% low and 23% (31 cases, and 1 with no value). Over amorphous materials of all sorts, they were 1% high and 2% for 50 bond lengths, and 1% high and 13% for 53 coordination numbers. No formation energy or thermal conductivity was compared.", "properties": {"density": {"bar": "met", "least_change_taken_as_resolved": "12%"}, "Young's modulus": {"bar": "missed, with an error in a change of 21% (23% among films), against a bar of 11% and 64% for predicting no change", "least_change_taken_as_resolved": "26%"}, "refractive index": {"bar": "missed, with an error in a change of 4.1% among films, against a bar of 3.5% and 19% for predicting no change", "least_change_taken_as_resolved": "7%"}, "dielectric constant κ": {"bar": "missed, with an error in a change of 37% (45% among films), against a bar of 15% and 90% for predicting no change", "least_change_taken_as_resolved": "57%"}, "Tauc gap": {"bar": "missed, with an error in a change of 23%, against a bar of 9% and 39% for predicting no change", "least_change_taken_as_resolved": "26%"}, "mean bond length": {"bar": "missed, with an error in a change of 2.7% among films, against a bar of 2% and 22% for predicting no change", "least_change_taken_as_resolved": "4%"}, "mean coordination number": {"bar": "missed, with an error in a change of 13% (15% among films), against a bar of 10% and 69% for predicting no change", "least_change_taken_as_resolved": "17%"}}}, "known_limit": "In the comparison with measurements, five of nine films with much La or Zr had a calculated κ of 1.6 to 1.8 times the measured one, though two of LaLuO₃ had a third too little. So a rise in κ that comes from adding either may not be real.", "atoms_in_the_cell": {"O": 68, "Si": 12, "Zr": 22}, "density_g_per_cm3": 4.411, "youngs_modulus_gpa": 117.201, "mean_coordination": 5.647, "mean_bond_length_angstrom": 2.022, "formation_energy_ev_per_atom": -3.398, "bulk_modulus_gpa": 93.578, "shear_modulus_gpa": 45.382, "failures": [], "structure_from_the_learned_potential": {"cubic_cell_side_angstrom": 10.895, "positions_angstrom": {"O": [[6.21, 7.08, 2.327], [0.984, 3.23, 10.499], [0.979, 9.422, 1.058], [6.26, 6.673, 6.106], [10.886, 0.598, 7.496], [7.219, 0.397, 9.005], [8.079, 3.481, 3.77], [10.102, 1.827, 4.729], [5.643, 9.498, 10.61], [10.487, 6.729, 2.239], [10.136, 3.24, 7.233], [9.122, 6.243, 7.208], [9.05, 2.032, 9.79], [10.767, 8.882, 7.536], [7.231, 7.081, 10.8], [5.968, 1.877, 3.192], [0.403, 10.17, 5.143], [3.738, 5.23, 6.321], [8.901, 4.627, 9.385], [6.362, 8.681, 4.147], [0.839, 6.75, 5.846], [4.732, 2.84, 7.818], [9.89, 7.886, 9.961], [4.452, 1.16, 5.705], [8.255, 8.519, 2.111], [7.491, 8.143, 8.123], [8.743, 9.23, 5.457], [3.445, 10.069, 4.165], [1.796, 5.235, 3.089], [1.582, 4.262, 5.628], [0.753, 6.568, 8.649], [4.544, 8.444, 7.957], [3.862, 2.166, 10.073], [2.199, 10.078, 6.991], [6.697, 3.262, 10.051], [1.654, 6.451, 0.682], [2.377, 1.907, 7.816], [10.022, 4.547, 4.989], [4.526, 0.269, 8.265], [10.281, 10.034, 2.805], [5.354, 5.333, 0.686], [6.086, 10.194, 6.676], [2.093, 1.886, 4.785], [1.99, 0.722, 2.371], [1.807, 7.801, 3.194], [7.623, 2.88, 7.68], [8.251, 6.745, 4.096], [4.018, 6.273, 3.491], [5.199, 10.854, 1.944], [1.486, 8.966, 9.533], [6.201, 5.618, 8.751], [3.589, 5.494, 9.023], [9.08, 10.44, 10.825], [7.196, 1.161, 0.721], [3.24, 10.538, 0.097], [3.694, 7.891, 5.517], [5.888, 4.456, 2.986], [3.185, 4.22, 0.391], [3.675, 2.516, 2.008], [3.952, 8.627, 1.655], [7.996, 5.259, 1.504], [6.392, 3.136, 5.517], [10.629, 3.704, 2.462], [3.962, 3.439, 4.245], [7.946, 1.059, 5.789], [1.234, 4.175, 8.254], [1.155, 0.687, 10.25], [7.79, 0.114, 3.053]], "Si": [[8.06, 3.265, 9.204], [0.26, 8.095, 8.9], [6.713, 6.129, 1.092], [7.372, 7.812, 3.227], [0.6, 10.174, 6.792], [8.122, 0.744, 10.33], [1.693, 10.095, 10.65], [1.213, 6.561, 2.22], [6.464, 3.298, 3.897], [4.547, 9.832, 0.803], [3.799, 1.663, 8.545], [6.645, 0.753, 2.178]], "Zr": [[4.486, 8.167, 3.524], [1.338, 9.868, 3.228], [8.678, 2.973, 5.804], [4.957, 4.227, 9.89], [3.993, 9.839, 6.337], [9.298, 5.089, 2.968], [1.824, 5.165, 9.976], [6.141, 9.534, 8.677], [4.014, 4.57, 2.354], [3.681, 1.298, 3.651], [8.167, 6.487, 9.18], [3.314, 3.182, 6.103], [2.469, 6.19, 4.977], [6.244, 1.353, 6.855], [9.201, 10.814, 4.464], [2.328, 2.086, 0.555], [0.077, 5.262, 6.945], [9.78, 8.954, 1.022], [4.864, 6.5, 7.44], [8.014, 7.547, 6.119], [0.398, 2.245, 8.607], [0.561, 3.162, 4.173]]}}, "structure_relaxed_by_dft": {"cubic_cell_side_angstrom": 10.891, "positions_angstrom": {"O": [[6.201, 7.074, 2.338], [0.952, 3.247, 10.485], [0.981, 9.444, 1.068], [6.267, 6.649, 6.111], [10.878, 0.596, 7.504], [7.223, 0.391, 9.003], [8.088, 3.472, 3.764], [10.107, 1.837, 4.715], [5.646, 9.496, 10.6], [10.47, 6.742, 2.232], [10.141, 3.247, 7.221], [9.12, 6.227, 7.205], [9.044, 2.032, 9.788], [10.755, 8.873, 7.536], [7.212, 7.075, 10.802], [5.971, 1.875, 3.191], [0.399, 10.177, 5.151], [3.753, 5.21, 6.321], [8.901, 4.625, 9.391], [6.351, 8.684, 4.156], [0.865, 6.756, 5.846], [4.734, 2.827, 7.829], [9.884, 7.883, 9.965], [4.455, 1.173, 5.694], [8.23, 8.523, 2.1], [7.493, 8.136, 8.119], [8.726, 9.234, 5.466], [3.433, 10.068, 4.151], [1.772, 5.241, 3.079], [1.593, 4.256, 5.622], [0.743, 6.564, 8.649], [4.548, 8.437, 7.933], [3.835, 2.169, 10.075], [2.199, 10.06, 7.0], [6.692, 3.258, 10.062], [1.639, 6.468, 0.671], [2.378, 1.905, 7.805], [10.034, 4.554, 4.969], [4.517, 0.255, 8.269], [10.274, 9.998, 2.826], [5.336, 5.32, 0.688], [6.077, 10.197, 6.668], [2.098, 1.868, 4.79], [1.958, 0.761, 2.376], [1.797, 7.806, 3.188], [7.621, 2.889, 7.675], [8.249, 6.747, 4.09], [3.999, 6.271, 3.462], [5.206, 10.829, 1.957], [1.481, 8.972, 9.534], [6.204, 5.591, 8.755], [3.595, 5.485, 9.029], [9.1, 10.436, 10.824], [7.198, 1.157, 0.722], [3.242, 10.55, 0.11], [3.701, 7.879, 5.495], [5.882, 4.463, 2.988], [3.147, 4.213, 0.403], [3.733, 2.488, 1.968], [3.941, 8.609, 1.635], [7.985, 5.25, 1.504], [6.378, 3.141, 5.507], [10.628, 3.697, 2.449], [3.919, 3.451, 4.215], [7.951, 1.067, 5.787], [1.265, 4.178, 8.233], [1.162, 0.707, 10.245], [7.788, 0.102, 3.06]], "Si": [[8.055, 3.266, 9.204], [0.254, 8.093, 8.906], [6.694, 6.117, 1.1], [7.364, 7.82, 3.232], [0.6, 10.168, 6.8], [8.13, 0.735, 10.329], [1.695, 10.107, 10.65], [1.203, 6.574, 2.213], [6.473, 3.302, 3.885], [4.548, 9.824, 0.801], [3.789, 1.648, 8.553], [6.648, 0.744, 2.181]], "Zr": [[4.484, 8.165, 3.507], [1.338, 9.875, 3.237], [8.682, 2.987, 5.798], [4.943, 4.199, 9.896], [3.993, 9.83, 6.324], [9.3, 5.085, 2.961], [1.809, 5.169, 9.969], [6.141, 9.533, 8.665], [4.001, 4.555, 2.346], [3.684, 1.305, 3.64], [8.154, 6.482, 9.184], [3.325, 3.168, 6.104], [2.488, 6.176, 4.969], [6.25, 1.363, 6.847], [9.204, 10.817, 4.475], [2.296, 2.104, 0.583], [0.089, 5.266, 6.935], [9.78, 8.936, 1.035], [4.866, 6.48, 7.446], [8.022, 7.536, 6.116], [0.404, 2.255, 8.6], [0.584, 3.159, 4.158]]}}, "run_times": ["melt and quench on the learned potential PET-MAD-S 1.6 (with VASP's single points, to correct its pressure), 6 runs (99 to 102 atoms): 3,391 to 7,333 s each on 4 vCPUs (AMD EPYC, Intel Xeon).", "r²SCAN+rVV10 relaxation in VASP, 6 runs (99 to 102 atoms): 385 to 1,460 s each on 16 vCPUs (AMD EPYC).", "r²SCAN response to a field in VASP, 4 runs (99 to 102 atoms): 838 to 2,083 s each on 16 vCPUs (AMD EPYC, Intel Xeon).", "r²SCAN+rVV10 force constants in VASP, 4 runs (99 to 102 atoms): 378 to 814 s each on 16 vCPUs (AMD EPYC, Intel Xeon).", "r²SCAN+rVV10 elastic constants in VASP, 6 runs (99 to 102 atoms): 759 to 1,313 s each on 16 vCPUs (AMD EPYC).", "HSE06 levels in VASP, 4 runs (99 to 102 atoms): 153 to 330 s each on 16 vCPUs (AMD EPYC, Intel Xeon).", "r²SCAN optical spectrum in VASP, 4 runs (99 to 102 atoms): 427 to 929 s each on 16 vCPUs (AMD EPYC, Intel Xeon)."]}